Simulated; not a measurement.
{"formula": "Cs2PbZnCl6", "space_group": "Fm-3m", "property": "relaxed structure and formation energy", "method": {"name": "r²SCAN+rVV10", "program": "dft"}, "notes": ["A learned potential took the relaxation's first steps, and DFT finished it. No distortion of lower symmetry was looked for, except any that an order of spins or orbitals brings, so the crystal may be unstable against one.", "The values with spin–orbit coupling rest on a further run, with no atom moved. All the others leave it out. In our tests on four compounds of Pb, formation energies lay 0.12 eV per atom below measured enthalpies on average without the coupling, and 0.03 below with it.", "The hull is built from a list of measured and predicted phases of these elements, in the same method. Most of those were relaxed by a learned potential and then loosely by DFT, which in a few left the potential's cell as it was.", "Without spin–orbit coupling, which lowers free atoms of Tl, Pb, Bi and Po, the cohesive energy is too high.", "The formation energy is relative to bcc Cs, fcc Pb, hcp Zn and Cl₂ molecules.", "Our list of phases has no other structure of this formula, so none was compared.", "Without spin–orbit coupling, the gap in r²SCAN+rVV10 of a halide of Tl or Pb is typically about 10% too narrow.", "With spin–orbit coupling a gap in r²SCAN+rVV10 is usually too narrow, so it needn't be nearer the real one than the gap without."], "structure": {"cell": {"a": 10.551}, "sites": [["Cs", "8c", 0.25, 0.25, 0.25], ["Pb", "4a", 0, 0, 0], ["Zn", "4b", 0.5, 0.5, 0.5], ["Cl", "24e", 0.2676, 0, 0]], "relaxed_in": "r²SCAN+rVV10", "before_relaxation": {"source": "a calculated one from the Alexandria database", "space_group": "Fm-3m", "cell": {"a": 10.757}, "sites": [["Cs", "8c", 0.25, 0.25, 0.25], ["Pb", "4a", 0, 0, 0], ["Zn", "4b", 0.5, 0.5, 0.5], ["Cl", "24e", 0.2673, 0, 0]]}}, "values": {"formation_energy_eV_per_atom": -1.835, "energy_above_hull_meV_per_atom": 34, "cohesive_energy_eV_per_atom": 3.26, "band_gap_eV": 2.96, "gap_is_direct": false, "least_direct_gap_eV": 3.79, "density_g_per_cm3": 4.25, "volume_Å3_per_atom": 29.36, "magnetic_order": "none", "formation_energy_with_spin_orbit_eV_per_atom": -1.804, "band_gap_with_spin_orbit_eV": 2.7, "least_direct_gap_with_spin_orbit_eV": 3.5, "dimensions_of_bonding": 3, "is_polar": false, "nearest_neighbours_Å": {"Zn–Cl": 2.45, "Pb–Cl": 2.82, "Cs–Cl": 3.73}, "neighbours": {"Cs": "12 Cl at 3.73 Å [CsCl₁₂ cuboctahedron]", "Pb": "6 Cl at 2.82 Å [PbCl₆ octahedron]", "Zn": "6 Cl at 2.45 Å [ZnCl₆ octahedron]", "Cl": "1 Zn at 2.45 Å, 1 Pb at 2.82 Å (Zn–Cl–Pb 180°) and 4 Cs at 3.73 Å"}, "lowest_mixture_of_other_formulas": [{"formula": "Cs2ZnCl4", "space_group": "Pnma", "share_of_atoms": 0.7, "formation_energy_eV_per_atom": -2.043, "structure_is_from": "the Materials Project"}, {"formula": "PbCl2", "space_group": "Pnma", "share_of_atoms": 0.3, "formation_energy_eV_per_atom": -1.464, "structure_is_from": "the Materials Project"}], "energy_above_that_mixture_meV_per_atom": 34}, "notes_on_the_results": {"notes": ["Through its 6 Cl, Pb shares corners with 6 Zn. Through its 6 Cl, Zn shares corners with 6 Pb. That count leaves out Cs.", "No moments survive from a start with parallel spins.", "The band gap is indirect, from X to L. The least direct gap lies at a point near k = (0.66, 0.48, 0.35). Here k is in the reciprocal axes of the conventional cell."], "on_the_method": {"known_error": "On compounds with a large volume per atom in our tests, it missed measured formation enthalpies by 0.06 eV per atom and volumes by 1.7% on average. Its competing phases and elements may have used any of our builds. Put on one zero, their energies agreed within 0.13 meV per atom in nine of ten, but about one magnetic run in fifty ended in another state."}}, "run_times": {"relaxation_and_ground_state": ["The learned potential PET-MAD, first guess at the structure, which DFT may not use (10 atoms): 26 s on 4 vCPUs (Intel Xeon).", "r²SCAN+rVV10 single point, 3 runs (10 atoms): from 7 s (3×3×3 k-mesh) to 13 s (3×3×3 k-mesh, spin-polarised) on 4 vCPUs (Intel Xeon), summing to 28 s.", "r²SCAN+rVV10 relaxation (10 atoms, 3×3×3 k-mesh, 5 steps): 13 s on 4 vCPUs (Intel Xeon).", "r²SCAN+rVV10 single point with band energies, 4 runs (10 atoms, 3×3×3 k-mesh): from 7 s (bands at 7 k-points) to 15 s (bands at 15 k-points) on 4 vCPUs (Intel Xeon), summing to 45 s.", "r²SCAN+rVV10+SOC single point with band energies, 2 runs (10 atoms, 3×3×3 k-mesh): 7 s (bands at 9 k-points) and 12 s (with a search for the band edges over many further k-points) on 16 vCPUs (Intel Xeon).", "Together these used 13 vCPU-minutes."]}}